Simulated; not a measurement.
{"formula": "Bi3Sb", "space_group": "R3m", "property": "relaxed structure and formation energy", "method": {"name": "r²SCAN+rVV10", "program": "our DFT code", "known_error": "On layered crystals in our tests, it missed measured formation enthalpies by 0.08 eV per atom and volumes by 1.9% on average. Its competing phases and elements may have used any of our builds. Put on one zero, their energies agreed within 0.13 meV per atom in nine of ten, but about one magnetic run in fifty ended in another state."}, "notes": ["A learned potential took the relaxation's first steps, and DFT finished it. No distortion of lower symmetry was looked for, except any that an order of spins or orbitals brings, so the crystal may be unstable against one.", "The hull is built from a list of measured and predicted phases of these elements, in the same method. Most of those were relaxed by a learned potential and then loosely by DFT, which in a few left the potential's cell as it was.", "Without spin–orbit coupling, which lowers free atoms of Tl, Pb, Bi and Po, the cohesive energy is too high.", "A label such as Bi1 counts that element's sites, in the structure's order.", "The formation energy is relative to rhombohedral Bi and rhombohedral Sb.", "Our list of phases has no other structure of this formula, so none was compared.", "The relaxed crystal is itself among the listed phases, one from the Materials Project."], "caution": "Some of these results are doubtful; see the notes after them.", "structure": {"cell": {"a": 4.476, "c": 23.738}, "sites": [["Bi", "3a", 0, 0, 0], ["Bi", "3a", 0, 0, 0.2307], ["Bi", "3a", 0, 0, 0.4951], ["Sb", "3a", 0, 0, 0.7316]], "relaxed_in": "r²SCAN+rVV10", "before_relaxation": {"source": "a calculated one from the Materials Project", "space_group": "R3m", "cell": {"a": 4.494, "c": 24.256}, "sites": [["Bi", "3a", 0, 0, 0], ["Bi", "3a", 0, 0, 0.2292], ["Bi", "3a", 0, 0, 0.4953], ["Sb", "3a", 0, 0, 0.7301]]}}, "values": {"formation_energy_eV_per_atom": 0.001, "energy_above_hull_meV_per_atom": null, "cohesive_energy_eV_per_atom": 2.61, "band_gap_eV": 0.0, "states_at_fermi_level_per_eV_per_atom": 0.06, "unenhanced_sommerfeld_coefficient_mJ_per_K2_per_mol_of_atoms": 0.14, "density_g_per_cm3": 9.06, "volume_Å3_per_atom": 34.32, "magnetic_order": "none", "formation_energy_with_spin_orbit_eV_per_atom": 0.013, "band_gap_with_spin_orbit_eV": 0.0, "states_at_fermi_level_with_spin_orbit_per_eV_per_atom": 0.04, "dimensions_of_bonding": 2, "is_polar": true, "nearest_neighbours_Å": {"Bi–Sb": 3.01, "Bi–Bi": 3.06}, "neighbours": {"Bi1": "3 Sb at 3.01 Å and 3 Bi at 3.55 Å", "Bi2": "6 Bi (3 at 3.06 and 3 at 3.55 Å) [octahedron, uneven bonds, angles 78 to 94°]", "Bi3": "3 Bi at 3.06 Å and 3 Sb at 3.46 Å", "Sb": "6 Bi (3 at 3.01 and 3 at 3.46 Å) [octahedron, uneven bonds, angles 81 to 96°]"}, "lowest_mixture_of_other_formulas": null, "energy_above_that_mixture_meV_per_atom": null}, "notes_on_the_results": {"notes": ["The values with spin–orbit coupling rest on a further run, with no atom moved. All the others leave it out. In our tests on six compounds, our DFT code and VASP differed by 0.01 eV per atom on average in the coupling's effect on the formation energy. The states vary steeply with energy near the Fermi level, so their average can be far from the density at that level itself.", "The states at the Fermi level are averaged over about 0.1 eV. Its bands overlap so little that this average may be what gives it most of them, so they and the Sommerfeld coefficient are only rough.", "The strongest bonds, judged by their lengths, form layers, and the shortest contact between those is Bi–Bi at 3.55 Å.", "No moments survive from a start with parallel spins.", "It has no gap, as the valence and conduction bands overlap, by at least 0.17 eV.", "With spin–orbit coupling it has no gap, as the valence and conduction bands touch. Without it there is none, as they overlap by at least 0.17 eV.", "Its bands, in r²SCAN+rVV10, touch or overlap only slightly, and that functional can close a real gap."]}, "run_times": {"relaxation_and_ground_state": ["Our DFT code, r²SCAN+rVV10 single point, 3 runs (4 atoms): from 3 s (108 k-points, light settings) to 12 s (64 k-points, spin-polarised) on 4 vCPUs, summing to 20 s.", "Our DFT code, r²SCAN+rVV10 relaxation (4 atoms, 338 k-points, 9 steps): 17 s on 4 vCPUs (AMD EPYC 9R45).", "Our DFT code, r²SCAN+rVV10 relaxation (4 atoms, 338 k-points, 6 steps): 7 s on 16 vCPUs (AMD EPYC).", "Our DFT code, r²SCAN+rVV10 single point with band energies, 3 runs (4 atoms, 196 k-points): from 9 s (bands at 41 k-points) to 15 s (bands at 100 k-points) on 4 vCPUs (Intel Xeon), summing to 38 s.", "Our DFT code, r²SCAN+rVV10 single point with band energies (4 atoms, 196 k-points, bands at 613 k-points): 13 s on 16 vCPUs (AMD EPYC).", "Our DFT code, r²SCAN+rVV10 single point with density of states (4 atoms, 1,323 k-points): 11 s on 4 vCPUs (AMD EPYC 9R45).", "Our DFT code, r²SCAN+rVV10+SOC single point with density of states (4 atoms, 1,323 k-points): 7 s on one H100 GPU.", "Our DFT code, r²SCAN+rVV10+SOC single point with band energies (4 atoms, 1,323 k-points, bands at 9 k-points): 19 s on 16 vCPUs (AMD EPYC).", "Together these used 16 vCPU-minutes and 7 s of an H100."]}}